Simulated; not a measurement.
{"formula": "Ba4ZrOs3O12", "space_group": "R-3m", "property": "electric field gradients and quadrupole couplings", "method": {"name": "r²SCAN", "program": "dft", "known_error": "These runs use the DFT code's usual PAW data, as the ground state did."}, "notes": ["The gradients are for atoms at rest. Vzz is the tensor's principal value of largest size. A coupling is the size of eQVzz/h, for the isotope's tabulated quadrupole moment Q (Stone, IAEA, INDC(NDS)-0833, 2021). A site's number counts its element's sites in the structure's order.", "Spin–orbit coupling is left out, which can move the gradients at and beside Os. In our tests it moved some heavy elements' by next to nothing, and Bi's in Bi₂Se₃ by over half.", "The gradients are those of the magnetic state, whose order, uneven filling of the orbitals or slight distortion can give a site a gradient or an asymmetry that the structure's symmetry forbids. Where it makes a site's atoms differ, the largest is given. An NQR line leaves out the hyperfine field of that order, which would split it.", "The gradient at Os depends on how its open d shell is filled, which spin–orbit coupling, left out here, can change. In our tests on four salts of Fe with nearly degenerate d orbitals, the splittings were mostly 1.6 to 3 times too large.", "The remaining notes are on the crystal's structure and ground state.", "With spin–orbit coupling a gap in r²SCAN is usually too narrow, so it needn't be nearer the real one than the gap without.", "The magnetic orders were compared without spin–orbit coupling, which is strong on Os, and can change which is lowest.", "r²SCAN can choose the wrong magnetic order, or give one to a crystal that really has none."], "caution": "The crystal's structure or ground state is in some doubt; see the notes after the results.", "structure": {"cell": {"a": 5.815, "c": 29.178}, "sites": [["Ba", "6c", 0, 0, 0.1296], ["Ba", "6c", 0, 0, 0.2862], ["Zr", "3a", 0, 0, 0], ["Os", "3b", 0, 0, 0.5], ["Os", "6c", 0, 0, 0.412], ["O", "18h", 0.1561, 0.8439, 0.4549], ["O", "18h", 0.1628, 0.8372, 0.6263]], "relaxed_in": "r²SCAN", "starting_structure": "a calculated one from the Open Quantum Materials Database"}, "values": {"sites": {"Ba1": {"Vzz_1e21_V_per_m2": 5.6, "asymmetry": 0.0, "isotope": "137Ba", "quadrupole_coupling_size_MHz": 32.0, "highest_NQR_line_MHz": 16.0}, "Ba2": {"Vzz_1e21_V_per_m2": 0.4, "asymmetry": 0.0, "isotope": "137Ba", "quadrupole_coupling_size_MHz": 2.29, "highest_NQR_line_MHz": 1.14}, "Zr": {"Vzz_1e21_V_per_m2": 1.62, "asymmetry": 0.0, "isotope": "91Zr", "quadrupole_coupling_size_MHz": 6.91, "highest_NQR_line_MHz": 2.07}, "Os1": {"Vzz_1e21_V_per_m2": 20.6, "asymmetry": 0.0, "Vzz_axis": "along c", "isotope": "189Os", "quadrupole_coupling_size_MHz": 428, "highest_NQR_line_MHz": 214}, "Os2": {"Vzz_1e21_V_per_m2": -12.9, "asymmetry": 0.0, "Vzz_axis": "along c", "isotope": "189Os", "quadrupole_coupling_size_MHz": 268, "highest_NQR_line_MHz": 134}, "O1": {"Vzz_1e21_V_per_m2": -5.52, "asymmetry": 0.38, "isotope": "17O", "quadrupole_coupling_size_MHz": 3.42, "highest_NQR_line_MHz": 0.998}, "O2": {"Vzz_1e21_V_per_m2": 5.27, "asymmetry": 0.2, "isotope": "17O", "quadrupole_coupling_size_MHz": 3.26, "highest_NQR_line_MHz": 0.97}}}, "ground_state": {"method": "r²SCAN", "program": "dft", "energy_above_hull_meV_per_atom": 25, "magnetic_order": "antiferromagnetic"}, "notes_on_the_results": {"notes": ["By Löwdin's projections in the DFT code, Os1's d orbitals hold 6.34 electrons, and dxy + dx²−y² − (dxz + dyz)/2 − dz² is +0.55, with z along the axis of Vzz; Os2's d orbitals hold 5.98 electrons, and dxy + dx²−y² − (dxz + dyz)/2 − dz² is −0.16, with z along the axis of Vzz. These counts move charge from anions to cations, so they compare only between sites with like neighbours, and to about 0.03 electron. A positive imbalance makes Vzz more positive, but uneven p orbitals, which aren't counted, often outweigh it.", "We haven't compared a gradient at Os1 and Os2 with measurement, so the known error doesn't cover it.", "The remaining notes are on the crystal's structure and ground state.", "Without a U, the gap in r²SCAN of a compound with moments on an open d shell can be several times too narrow.", "By the formula's charges, its Os has four 5d electrons, and in an octahedron spin–orbit coupling usually leaves such an ion with no moment (J = 0). So the real crystal may well have no moments on Os, and no order of them. In our tests K₂OsBr₆ and Ba₂YIrO₆ kept their moments even with the coupling, though both are really non-magnetic (Warzanowski et al., doi:10.1103/PhysRevB.108.125120, 2023; and Hammerath et al., arXiv:1707.06027, 2017)."]}, "run_times": {"this_property": ["r²SCAN single point with electric field gradients (20 atoms, 196 k-points, spin-polarised): 2.2 min on 4 vCPUs (Intel Xeon).", "r²SCAN single point (20 atoms, 196 k-points, spin-polarised): 66 s on 16 vCPUs (Intel Xeon).", "Together these used 26 vCPU-minutes."]}}